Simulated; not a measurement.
{"formula": "ZrSnSe2S2", "space_group": "Pmn2_1", "property": "one free layer's structure and bands, and the energy to peel it off the crystal", "method": {"name": "r²SCAN+rVV10, with HSE06 for the gap that is marked so", "program": "dft", "known_error": "In our tests its exfoliation energies lay within the wide scatter of measurements for three crystals and 35% under the one measurement for a fourth, the gaps of 11 monolayers were on average a fifth narrower than tunnelling spectra give on a substrate (which itself narrows them), and the ionisation energies of three dichalcogenides were within 0.15 eV of the usual values on a substrate, so that with the narrow gaps their affinities came out 0.4 to 0.6 eV too large, while wide-gap BN's ionisation energy was 1.5 eV too small. Those tests were all without HSE06."}, "notes": ["X lies along the layer's a, and Y along its b.", "The layer's other figures leave out spin–orbit coupling.", "The shortest contact between the crystal's layers is Se–Se.", "The layer was relaxed with about 14 Å of vacuum between its images, keeping its symmetry, and wasn't tested for distortions or unstable vibrations. Its cell is converged to about 0.3% by its stress, with any steps made between relaxations in fixed cells.", "The space group and the ground state are the bulk crystal's, as are the sizes of the errors in the later notes, though their warnings about the method hold for the layer too."], "caution": "Some of these results are doubtful; see the notes after them.", "values": {"exfoliation_energy_meV_per_Å2": 16.4, "exfoliation_energy_meV_per_atom": 67, "layer_band_gap_eV": 0.33, "layer_gap_is_direct": false, "layer_least_direct_gap_eV": 1.17, "layer_valence_top_at": "Y", "layer_conduction_bottom_at": "S", "layer_band_gap_hse06_eV": 0.65, "layer_band_gap_with_spin_orbit_eV": 0.31, "layer_ionisation_energy_eV": 6.54, "layer_electron_affinity_eV": 6.21, "layer_magnetic_order": "none", "layer_thickness_between_outermost_nuclei_Å": 3.2, "layer_strain_when_freed_percent": {"least": -0.2, "greatest": -0.1}, "layer_spacing_in_the_crystal_Å": 6.1, "shortest_contact_between_layers_Å": 3.65}, "structure": {"free_layer": {"layer_group_in_its_standard_setting": "p2/m11", "cell": {"a": 3.725, "b": 6.57, "gamma": 90.0}, "columns": ["element", "x", "y", "height_Å"], "atoms": [["Zr", 0.0, 0.0, 0.0], ["Sn", 0.5, 0.5, 0.0], ["Se", 0.0, 0.6587, -1.601], ["Se", 0.0, 0.3413, 1.601], ["S", 0.5, 0.1601, -1.415], ["S", 0.5, 0.8399, 1.415]], "relaxed_in": "r²SCAN+rVV10"}, "bulk_crystal": {"cell": {"a": 3.729, "b": 6.583, "c": 12.206}, "sites": [["Zr", "2a", 0, 0.0879, 0], ["Sn", "2a", 0, 0.4145, 0.4971], ["Se", "2a", 0, 0.4296, 0.1291], ["Se", "2a", 0, 0.7476, 0.8673], ["S", "2a", 0, 0.0742, 0.6146], ["S", "2a", 0, 0.7547, 0.3829]], "relaxed_in": "r²SCAN+rVV10", "starting_structure": "a calculated one from the Open Quantum Materials Database"}}, "ground_state": {"method": "r²SCAN+rVV10", "program": "dft", "energy_above_hull_meV_per_atom": 91, "magnetic_order": "none"}, "notes_on_the_results": {"notes": ["Where the edges lie is less sure than the gap, since other valleys may come close.", "In HSE06, by the DFT code, at the same positions and without spin–orbit coupling, the layer's gap is 0.65 eV, indirect by 0.99 eV. The crystal's gap in HSE06 is 0.53 eV.", "In the DFT code's r²SCAN+rVV10, the layer's gap is 0.31 eV with spin–orbit coupling and 0.33 eV without.", "The remaining notes are on the crystal's structure and ground state.", "The crystal's relaxation moved far from the starting structure.", "In r²SCAN+rVV10, a gap as narrow as this crystal's is often half the real one, or less."]}, "run_times": {"this_property": ["r²SCAN+rVV10 single point, 4 runs: from 10 s (6 atoms, 30 k-points) to 26 s (12 atoms, 135 k-points) on 4 vCPUs (AMD EPYC), summing to 60 s.", "r²SCAN+rVV10 single point, 4 runs (12 atoms, 135 k-points): 10 to 17 s each on 16 vCPUs (AMD EPYC), summing to 53 s.", "r²SCAN+rVV10 relaxation in a fixed cell, 4 runs (6 atoms, 45 k-points, cell with vacuum): from 9 s (5 steps) to 10 s (6 steps) on 16 vCPUs (AMD EPYC), summing to 37 s.", "r²SCAN+rVV10 single point with band energies, 2 runs (6 atoms, 45 k-points, bands at 84 k-points, cell with vacuum): 7 to 10 s each on 16 vCPUs (AMD EPYC).", "r²SCAN+rVV10 single point with band energies, 2 runs (6 atoms, 45 k-points, bands at 25 k-points, cell with vacuum): 14 to 17 s each on 4 vCPUs (AMD EPYC).", "HSE06 single point with band energies (6 atoms, 32 k-points, bands at 4 k-points, cell with vacuum): 15 s on 32 vCPUs (AMD EPYC).", "HSE06 single point with band energies (12 atoms, 56 k-points, bands at 2 k-points): 42 s on 16 vCPUs (AMD EPYC).", "r²SCAN+rVV10+SOC single point with band energies (6 atoms, 30 k-points, bands at 14 k-points): 13 s on 16 vCPUs (AMD EPYC).", "Together these used 57 vCPU-minutes."]}}